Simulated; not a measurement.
{"title": "Diffusion of Pd through HfB₂, as an interstitial", "series": ["Guests in HfB₂, between the sites", "Pd in conducting borides, oxides and phosphides, between the sites"], "method": "Plane-wave PAW DFT in our DFT code, in a neutral periodic cell of the ideal crystal, of fixed size, at 0 K, with no zero-point energy or spin–orbit coupling. The learned potentials PET-MAD-S 1.6 and PET-OMat-S 1.0 proposed starting structures, and give none of the values. r²SCAN relaxed them with quicker settings: a 2×2×2 k-mesh, a smearing of 0.2 eV, coarser grids, larger cores for a host's late metals, and plane waves that fade out around 390 eV. r²SCAN's energies are single points at those structures, on a 5×5×5 mesh (interpolated from a coarser one) with that cutoff at 390 eV and a search for lower electronic and magnetic states, and are extrapolated from a smearing of 0.1 eV to none. PBEsol, RPBE and optB86b-vdW gave single points on the coarse mesh, with spin only where r²SCAN has moments and with those structures stretched to each one's own lattice, and take r²SCAN's correction for the mesh.", "search": "As the barrier was high, each potential led a search of its own. In the one that is kept, the potential found 13 forms and tried 84 paths between them. Over both, r²SCAN made 67 relaxations, screened the saddles that could matter by single points, and made 51 climbing-image elastic bands, from bent starts. No saddle's vibrations were calculated. The search lets the guest push out a host atom that stays near, but adds no other defect to the ideal crystal. This is diffusion through the perfect lattice, while in a real film grain boundaries are often much faster.", "definitions": "The migration barrier is the highest saddle of the lowest path found on which the guest can travel without end, over the defect's lowest form. The highest saddle over the guest's own element is the solution energy plus the barrier. The guest comes from face-centred cubic Pd. A relaxation volume is by how much the defect would swell the crystal at a fixed shape (which the bulk modulus also assumes), and directions are on the conventional cell's three axes.", "known_errors": "Interstitials' barriers in compounds haven't been checked against measurements. In tests, a final mesh 1.6 times as dense moved 9 barriers by 0.01 eV on average (0.4% of their size, and 0.03 eV at most), and 21 vacancies' formation energies by 0.03 eV on average (1.4% of their size, and 0.13 eV at most). Cells of twice the size moved 14 barriers by 0.09 eV on average (3.0% of their size, and 0.39 eV at most), and 12 vacancies' formation energies by 0.07 eV on average (2.3% of their size, and 0.29 eV at most). VASP in our DFT code's place moved 7 barriers by 0.01 eV on average (0.3% of their size, and 0.02 eV at most), and 4 vacancies' formation energies by 0.01 eV on average (0.3% of their size, and 0.02 eV at most). The search can miss a lower path or form. Of 53 routes that a test searched again, twice as hard and with other potentials, 4 ended with a saddle or a resting form over 0.1 eV lower, and 2 with one that much higher, by up to 23% of the barrier. ", "host": {"name": "HfB₂", "structure": "AlB₂ type", "space_group": "P6/mmm (191)", "r²SCAN lattice constants, Å": [3.137, 3.137, 3.479], "r²SCAN bulk modulus, GPa": 258, "supercell": "192 sites, at least 12.55 Å from their images", "formation energy, eV per atom": {"r²SCAN": -1.07, "PBEsol": -1.08, "RPBE": -0.98, "optB86b-vdW": -1.04}, "r²SCAN mean Bader charges, e": {"Hf": 1.7, "B": -0.85}, "r²SCAN chemical potentials, in eV from the pure elements'": {"Hf-rich": {"Hf": 0.0, "B": -1.6}, "B-rich": {"Hf": -3.21, "B": 0.0}}}, "values": {"migration barrier, eV": {"r²SCAN": 3.36, "PBEsol": 3.23, "RPBE": 3.39, "optB86b-vdW": 3.29}, "solution energy, eV": {"r²SCAN": 8.48, "PBEsol": 8.51, "RPBE": 8.08, "optB86b-vdW": 8.31}, "highest saddle over the guest's own element, eV": {"r²SCAN": 11.84, "PBEsol": 11.74, "RPBE": 11.47, "optB86b-vdW": 11.6}, "directions": "That barrier is for travel within the (0 0 1) plane or any equivalent.", "migration barrier in all three dimensions (an upper bound), eV": {"r²SCAN": 3.93, "PBEsol": 3.74, "RPBE": 3.86, "optB86b-vdW": 3.81}, "with the guest never resting on a host atom's site": {"lowest such form over the lowest of all, eV": {"r²SCAN": 3.19, "PBEsol": 3.06, "RPBE": 3.21, "optB86b-vdW": 3.12}, "migration barrier from that form, eV": {"r²SCAN": 0.17, "PBEsol": 0.17, "RPBE": 0.18, "optB86b-vdW": 0.17}}, "agreement": "r²SCAN, PBEsol, RPBE and optB86b-vdW put the migration barrier from 3.23 to 3.39 eV, a spread of 5% of r²SCAN's value."}, "rates": {"about": "Each is log₁₀ of a rate in s⁻¹, as ν exp(−E/kT) with that functional's energy. ν is 1.8 THz, the frequency in a sine-shaped well of the limiting hop's r²SCAN height, length and mass. That leaves out the entropy and the number of equivalent hops, which can add two or more decades, and an error of 0.1 eV is 0.75 decades at 400 °C.", "one interstitial's passages over the highest saddle": {"100 °C": {"r²SCAN": -33.1, "PBEsol": -31.4, "RPBE": -33.6, "optB86b-vdW": -32.2}, "400 °C": {"r²SCAN": -12.9, "PBEsol": -11.9, "RPBE": -13.1, "optB86b-vdW": -12.4}, "800 °C": {"r²SCAN": -3.5, "PBEsol": -2.9, "RPBE": -3.7, "optB86b-vdW": -3.2}}}, "the lowest form, in r²SCAN": {"form": "The guest is on a site of B, 0.07 Å from its centre. Empty or shared site: B (1.7 Å from the guest). An atom of B (2.0 Å from the guest) lies off the sites, 1.44 Å from an atom of B. An atom of B (2.0 Å from the guest) lies off the sites, 1.44 Å from an atom of B.", "guest's nearest atoms' distances, Å": {"B": [2.05, 2.05, 2.05, 2.05], "Hf": [2.63, 2.63, 2.64, 2.64, 2.64, 2.64]}, "guest's moment, μB": 0.0, "relaxation volume, Å³": 28.4, "atoms around the guest (x y z from it, Å)": "B 0.72 -1.91 0.00; B -0.72 -1.92 0.00; B 1.75 1.06 0.00; B -1.75 1.06 0.00; Hf 0.00 1.92 -1.80; Hf 0.00 1.92 1.80; Hf -1.70 -0.84 -1.84; Hf -1.70 -0.84 1.84; Hf 1.70 -0.85 -1.84; Hf 1.70 -0.85 1.84; B -3.22 0.09 0.00; B 3.22 0.09 0.00; B 1.61 2.80 0.00; B -1.61 2.80 0.00; B 1.95 -2.78 0.00; B -1.95 -2.78 0.00; B 0.00 0.07 -3.47; B 0.00 0.07 3.47"}, "the highest saddle, in r²SCAN": {"on a hop in which": "the guest moves 1.57 Å", "guest's nearest atoms' distances, Å": {"B": [1.91, 2.23, 2.32, 2.33, 2.39], "Hf": [2.24, 2.28, 2.28]}, "guest's Bader charge, e": -0.76, "guest's Bader volume, Å³": 13.3, "guest's moment, μB": 0.0, "relaxation volume, Å³": 26.9, "atoms around the guest (x y z from it, Å)": "B 0.01 -0.08 1.91; B 0.01 -0.07 -2.22; Hf 0.01 2.19 -0.44; Hf -1.89 -1.18 -0.44; Hf 1.90 -1.18 -0.44; B -1.57 0.85 1.49; B 1.59 0.85 1.49; B 0.01 -1.89 1.47; B -1.57 0.85 -2.13; B 1.58 0.85 -2.13; B 0.01 -1.90 -2.14; B -1.56 2.67 1.41; B 1.58 2.67 1.41; B -3.14 -0.07 1.41; B 3.15 -0.07 1.41; B -1.57 -2.79 1.41"}, "path": {"about": "Energies here are r²SCAN's with the quicker settings, over form A, which is the lowest with the final ones. These hops can be repeated without end, and each round advances the guest by 1.57 Å along [1 0 0] on average.", "forms": {"A": {"energy, eV": 0.0, "form": "The guest is on a site of B, 0.07 Å from its centre. Empty or shared site: B (1.7 Å from the guest). An atom of B (2.0 Å from the guest) lies off the sites, 1.44 Å from an atom of B. An atom of B (2.0 Å from the guest) lies off the sites, 1.44 Å from an atom of B."}, "B": {"energy, eV": 3.3, "form": "The guest lies off the sites, 1.43 Å from the nearest."}}, "hops": [{"from": "B", "to": "B", "in which": "the guest moves 1.57 Å", "top, eV": 3.45}]}, "run_times": ["r²SCAN relaxation of the perfect supercell, in our DFT code (192 atoms): 156 s on 16 vCPUs (AMD EPYC).", "r²SCAN single points at the full cutoff, on the fine mesh with a search for lower electronic states, and on the coarse mesh, in our DFT code (192 atoms): 618 s on 32 vCPUs (AMD EPYC).", "single points in PBEsol, RPBE, optB86b-vdW, in our DFT code (192 atoms): 311 s on 8 vCPUs (AMD EPYC).", "relaxations of a reference crystal or molecule in each functional, in our DFT code, 8 runs (1 to 36 atoms): 7 to 49 s each on 8 vCPUs (AMD EPYC, Intel Xeon).", "a search for forms and paths with the learned potential PET-OMat-S 1.0, which only proposes structures (193 atoms): 4,541 s on 8 vCPUs (AMD EPYC).", "a stretch of the search for the lowest path, which is many r²SCAN relaxations and elastic bands, in our DFT code, 2 runs (193 atoms): 883 to 2,300 s each on one H100.", "a search for forms and paths with the learned potential PET-MAD-S 1.6, which only proposes structures (193 atoms): 19,836 s on 8 vCPUs (AMD EPYC).", "r²SCAN single points at the full cutoff, on the fine mesh with a search for lower electronic states, and on the coarse mesh, in our DFT code, 4 runs (193 atoms): 42 to 65 s each on one H100.", "single points in PBEsol, RPBE, optB86b-vdW, in our DFT code (193 atoms): 34 s on one H100."]}